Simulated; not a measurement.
{"formula": "NiV2Se4S2", "space_group": "C2/m", "property": "relaxed structure and formation energy", "method": {"name": "r²SCAN+rVV10", "program": "dft", "known_error": "On layered crystals in our tests, it missed measured formation enthalpies by 0.08 eV per atom and volumes by 1.9% on average. Its competing phases and elements may have used any of our builds. Put on one zero, their energies agreed within 0.13 meV per atom in nine of ten, but about one magnetic run in fifty ended in another state."}, "notes": ["A learned potential took the relaxation's first steps, and DFT finished it. No distortion of lower symmetry was looked for, except any that an order of spins or orbitals brings, so the crystal may be unstable against one.", "The hull is built from a list of measured and predicted phases of these elements, in the same method. Most of those were relaxed by a learned potential and then loosely by DFT, which in a few left the potential's cell as it was.", "In our tests the cohesive energies of 22 transition metals missed by 0.4 eV per atom on average, and a compound carries its elements' errors in proportion.", "The states at the Fermi level are averaged over about 0.1 eV.", "A label such as Se1 counts that element's sites, in the structure's order.", "The formation energy is relative to ferromagnetic fcc Ni, bcc V, trigonal Se and orthorhombic S₈.", "Our list of phases has no other structure of this formula, so none was compared."], "values": {"formation_energy_eV_per_atom": -0.678, "energy_above_hull_meV_per_atom": 96, "cohesive_energy_eV_per_atom": 4.2, "band_gap_eV": 0.0, "states_at_fermi_level_per_eV_per_atom": 0.25, "unenhanced_sommerfeld_coefficient_mJ_per_K2_per_mol_of_atoms": 0.58, "density_g_per_cm3": 5.32, "volume_Å3_per_atom": 18.74, "magnetic_order": "none", "dimensions_of_bonding": 2, "is_polar": false, "nearest_neighbours_Å": {"Ni–S": 2.17, "Ni–Se": 2.31, "V–S": 2.35, "V–Se": 2.5}, "neighbours": {"Ni": "2 S at 2.17 Å, 2 Se at 2.31 Å and 4 V at 3.05 Å [NiS₂Se₂ square]", "V": "2 S at 2.35 Å, 5 Se (2 at 2.50, 2 at 2.53 and 1 at 2.62 Å) and 2 Ni at 3.05 Å", "Se1": "1 Ni at 2.31 Å and 2 V at 2.50 Å", "Se2": "3 V (2 at 2.53 and 1 at 2.62 Å) and 1 S at 2.90 Å", "S": "1 Ni at 2.17 Å, 2 V at 2.35 Å and 1 Se at 2.90 Å"}, "shortest_distances_of_other_pairs_Å": {"Ni–Ni": 3.17, "V–V": 3.17}, "lowest_mixture_of_other_formulas": [{"formula": "V3S4", "space_group": "C2/m", "share_of_atoms": 0.389, "formation_energy_eV_per_atom": -1.323, "structure_is_from": "the Materials Project"}, {"formula": "NiSe2", "space_group": "Pa-3", "share_of_atoms": 0.333, "formation_energy_eV_per_atom": -0.346, "structure_is_from": "the Materials Project"}, {"formula": "V2Se9", "space_group": "C2/c", "share_of_atoms": 0.253, "formation_energy_eV_per_atom": -0.471, "structure_is_from": "the Materials Project"}, {"formula": "V5Se8", "space_group": "C2/m", "share_of_atoms": 0.025, "formation_energy_eV_per_atom": -0.987, "structure_is_from": "the Materials Project"}], "energy_above_that_mixture_meV_per_atom": 96}, "structure": {"cell": {"a": 12.173, "b": 3.167, "c": 9.742, "beta": 116.1}, "sites": [["Ni", "2a", 0, 0, 0], ["V", "4i", 0.3302, 0, 0.7183], ["Se", "4i", -0.0016, 0, 0.2358], ["Se", "4i", 0.3351, 0, 0.4525], ["S", "4i", 0.1978, 0, 0.1218]], "relaxed_in": "r²SCAN+rVV10", "before_relaxation": {"source": "a calculated one from the Open Quantum Materials Database", "space_group": "C2/m", "cell": {"a": 12.926, "b": 3.169, "c": 10.287, "beta": 120.5}, "sites": [["Ni", "2a", 0, 0, 0], ["V", "4i", 0.3312, 0, 0.7172], ["Se", "4i", 0.0006, 0, 0.2268], ["Se", "4i", 0.3335, 0, 0.4622], ["S", "4i", 0.1966, 0, 0.1333]]}}, "notes_on_the_results": {"notes": ["Through its 2 Se and 2 S, Ni shares edges with 4 V. Through its 5 Se and 2 S, V shares faces with 2 V, and edges with 2 Ni and 2 V.", "The strongest bonds, judged by their lengths, form layers, and the shortest contact between those is S–S at 3.52 Å.", "Weak moments appear on a coarse mesh of k-points, but not on the finest.", "It has no gap, as the valence and conduction bands overlap, by at least 0.59 eV."]}, "run_times": {"relaxation_and_ground_state": ["The learned potential PET-OMat, first guess at the structure, which DFT may not use (9 atoms): 7 s on 4 vCPUs (Intel Xeon).", "r²SCAN+rVV10 single point, 2 runs (9 atoms): 10 s (54 k-points, spin-polarised) and 10 s (225 k-points, light settings) on 4 vCPUs (AMD EPYC).", "r²SCAN+rVV10 single point, 21 runs (spin-polarised, light settings): from 8 s (9 atoms, 216 k-points) to 38 s (18 atoms, 120 k-points) on 16 vCPUs (AMD EPYC), summing to 4.7 min.", "r²SCAN+rVV10 relaxation, 5 runs (9 atoms, spin-polarised): from 16 s (240 k-points, 2 steps) to 41 s (576 k-points, 3 steps) on 16 vCPUs (AMD EPYC), summing to 2.5 min.", "r²SCAN+rVV10 single point with band energies, 5 runs (9 atoms, 288 k-points): from 10 s (bands at 102 k-points) to 17 s (bands at 608 k-points) on 16 vCPUs (AMD EPYC), summing to 70 s.", "Together these used 2.2 vCPU-hours."]}}